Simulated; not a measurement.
{"formula": "ZnSe", "space_group": "F-43m", "property": "a dopant's or impurity's charge states, levels and formation energy", "of": {"defect": "Bi on Zn's site"}, "series": ["Guests on Zn's site in ZnSe (F-43m)", "Bi on Zn's site in different crystals"], "results": {"r²SCAN": {"method": {"name": "r²SCAN supercell at one k-point, searched from several starting structures in PBEsol, corrected for its size, and set against HSE06's band edges, with the energies of the states that are stable or nearly so from a larger supercell of 128 atoms", "program": "VASP 6.6.1 for the supercells and the alignment of the band edges, and our DFT code for the host's permittivities, gap in HSE06 and competing phases, with our own scripts for the search, the relaxations and the size correction", "known_error": "As it's run here, against 16 measured levels of s and p elements on a site (12 in Si or Ge), this method was 0.09 eV off on average, or 7% of the gap (34% at worst), where guessing mid-gap is 31% off. That passed our mark. It gave no value for 2 more. The tests of the method as it's run here weren't blind: the calculation, and our rules for which values count, were refined after results on those cases had been seen, though nothing was fitted to them. Formation energies were checked only for 8 interstitial 3d metals in Si, and were 0.43 eV (16%) from measured ones on average, and mostly too low.", "formation_energies": "They are VASP's, all raised by 0.01 eV, which is our DFT code's difference from it on single points at a charge of +1, each with its own elements. That is because VASP's PAW files here are lighter."}, "values": {"host_band_gap_in_HSE06_eV": 2.42, "stable_charges": [1, 0], "further_charges_may_be_stable": true, "transition_levels": [{"charges": "+1/0", "rests_on": "the carrier's orbital in the distorted cell without it, which avoids self-interaction", "above_valence_band_eV": 1.91, "below_conduction_band_eV": 0.51, "kind": "electron localised at the defect"}], "formation_energy_with_fermi_level_at_valence_band_top_eV": {"+2": 0.16, "+1": 0.12, "0": 2.03, "-1": 4.76, "-2": 7.72}, "formation_energy_with_fermi_level_in_mid_gap_eV": 1.33, "growth_for_these_energies": {"favours_the_defect": "most", "chemical_potentials_from_elements_at_0_K_eV": {"Bi": 0.0, "Zn": -0.99}, "in_equilibrium_with": ["elemental Bi", "solid Bi₂Se₃ from the Materials Project"]}, "unpaired_electrons": {"+1": 0, "0": 1}, "capture_of_a_carrier": {"charge_before": 0, "captures": "hole", "zero_phonon_line_eV": 1.91, "relaxation_energy_eV": 0.66, "mean_phonon_energy_meV": 14, "huang_rhys_factor": 47.7, "classical_barrier_to_nonradiative_capture_eV": 0.58, "emission_peak_if_radiative_eV": 1.25, "emission_width_at_300_K_eV": 0.44}}, "bader_charges": {"method": "Bader's partition of r²SCAN's density in our DFT code, on VASP's structures and spins, in units of e. They are usually much smaller than formal charges.", "by_the_cell's_charge": {"+1": {"guest": 1.11, "atom_that_it_replaces": 0.84, "nearest_neighbours": [{"element": "Se", "count": 4, "mean_charge": -0.79, "in_the_perfect_crystal": -0.84}]}}}, "second_code": {"method": "Our DFT code repeated the stable states in r²SCAN as single points on VASP's structures and spins, with its own PAW files and its own energies of the elements. It then searched each for a lower electronic state, with the spin free and the atoms held. The structures, the band edges, any change in a larger supercell and any hydrogen-like estimate are taken from the first calculation, so those aren't checked. For a localised carrier only the closed shell at its structure was repeated, since its energy is taken from that.", "levels_above_valence_band": {"(+1/0)": {"VASP_eV": 1.91, "dft_eV": 1.92, "difference_as_percent_of_the_gap": 0.3}}, "formation_energy_from_the_elements_in_mid_gap": {"VASP_eV": 2.3, "dft_eV": 2.31, "difference_as_percent": 0.7}, "search_by_charge": {"+1": "It found no state more than 0.05 eV lower."}}}, "HSE06": {"method": {"name": "HSE06 supercell at one k-point, with the atoms relaxed from where r²SCAN left them after a search in PBEsol, and corrected for its size, with r²SCAN's changes of energy in a larger supercell of 128 atoms", "program": "Our DFT code, after the semilocal runs in VASP 6.6.1, with our own scripts for the search, the relaxations and the size correction", "known_error": "As it's run here, against 18 measured levels of s and p elements on a site (13 in Si or Ge), this method was 0.08 eV off on average, or 9% of the gap (36% at worst), and mostly too high, where guessing mid-gap is 32% off. That passed our mark. The tests of the method as it's run here weren't blind: the calculation, and our rules for which values count, were refined after results on those cases had been seen, though nothing was fitted to them."}, "values": {"host_band_gap_eV": 2.42, "stable_charges": [1, 0], "further_charges_may_be_stable": true, "transition_levels": [{"charges": "+1/0", "above_valence_band_eV": 2.05, "below_conduction_band_eV": 0.37}], "capture_of_a_carrier": {"charge_before": 0, "captures": "hole", "zero_phonon_line_eV": 2.05, "relaxation_energy_eV": 0.67, "mean_phonon_energy_meV": 15, "huang_rhys_factor": 46.1, "classical_barrier_to_nonradiative_capture_eV": 0.71, "emission_peak_if_radiative_eV": 1.38, "emission_width_at_300_K_eV": 0.45}}}, "DD-RSH-CAM": {"method": {"name": "DD-RSH-CAM supercell at one k-point, with the atoms relaxed from where r²SCAN left them after a search in PBEsol, and corrected for its size, with r²SCAN's changes of energy in a larger supercell of 128 atoms", "program": "Our DFT code, after the semilocal runs in VASP 6.6.1, with our own scripts for the search, the relaxations and the size correction", "known_error": "As it's run here, against 16 measured levels of s and p elements on a site (13 in Si or Ge), this method was 0.10 eV off on average, or 10% of the gap (42% at worst), and mostly too high, where guessing mid-gap is 31% off. That passed our mark. It gave no value for 2 more. The tests of the method as it's run here weren't blind: the calculation, and our rules for which values count, were refined after results on those cases had been seen, though nothing was fitted to them."}, "values": {"host_band_gap_eV": 3.08, "stable_charges": [2, 1, 0, -1], "further_charges_may_be_stable": true, "transition_levels": [{"charges": "+2/+1", "above_valence_band_eV": 0.3, "below_conduction_band_eV": 2.78}, {"charges": "+1/0", "above_valence_band_eV": 2.35, "below_conduction_band_eV": 0.73}, {"charges": "0/-1", "above_valence_band_eV": 2.9, "below_conduction_band_eV": 0.18}], "capture_of_a_carrier": {"charge_before": 0, "captures": "hole", "zero_phonon_line_eV": 2.35, "relaxation_energy_eV": 0.64, "mean_phonon_energy_meV": 16, "huang_rhys_factor": 40.2, "classical_barrier_to_nonradiative_capture_eV": 1.13, "emission_peak_if_radiative_eV": 1.71, "emission_width_at_300_K_eV": 0.44}}}}, "agreement": "The functionals r²SCAN, HSE06 and DD-RSH-CAM agree that this defect can turn positive (a donor level), but not on whether it can also turn negative (an acceptor level): in r²SCAN and HSE06 it is stable at a charge of +1 and 0; in DD-RSH-CAM at +2, +1, 0 and −1. A level counts here however deep it is, and needn't dope the crystal. Further charges may be stable in each. The one level that can be compared is (+1/0): r²SCAN, HSE06 and DD-RSH-CAM put it 79%, 85% and 76% of the way up their gaps, and differ by 9% of the gap. These results aren't independent: the hybrids start from r²SCAN's structures and spins, or from each other's, and try no other charge, and r²SCAN takes HSE06's band edges.", "formation_energy_from_the_elements_in_mid_gap": {"about": "The guest comes from its element at 0 K, and any atom that it replaces returns to its own, so no compound limits their chemical potentials. The Fermi level is in the middle of HSE06's gap, and each method has its own lowest charge there. The elements have r²SCAN's structures and magnetic orders in each method, but for weak moments and moves worth under 0.05 eV, and any change that r²SCAN found in a larger supercell is added in each. Unless it's noted otherwise, the r²SCAN and rev-vdW-DF2 values are VASP's, shifted by our DFT code's difference from it on single points in r²SCAN. The HSE06 value comes from the same code and supercells as its levels, with no dispersion forces. The rev-vdW-DF2 value comes from single points in VASP on r²SCAN's structures and spins, at each charge within 0.5 eV of the lowest in r²SCAN. HSE06's and rev-vdW-DF2's formation energies haven't been checked against measurements.", "r²SCAN": {"program": "VASP, shifted towards our DFT code", "charge": 1, "energy_eV": 2.31}, "HSE06": {"program": "our DFT code", "charge": 1, "energy_eV": 2.53, "by_charge_with_fermi_level_at_valence_band_top_eV": {"+1": 1.32, "0": 3.37}}, "rev-vdW-DF2": {"program": "VASP, shifted towards our DFT code", "charge": 1, "energy_eV": 2.09}, "agreement": {"on_the_sign": "they agree", "spread_eV": 0.44, "spread_as_percent_of_the_mean_size": 19}}, "explaining_quantities": {"about": "These are for the first supercell, and the charges that came out stable, except those whose energy is only an estimate. Each functional relaxes from the last one's structure, and stops once it's predicted to gain under 8 meV more (16 in r²SCAN, after its first step), so distances may be a few hundredths of an Å off its own minimum, or still the last one's. One k-point can split bonds that should be equal, by as much as 6% for a soft centre in a narrow gap, and so a splitting of that size doesn't show a real distortion. A guest's move off its site may be false too. Orbitals are Kohn–Sham ones at the supercell's one k-point, which misses the band edges, and count from that functional's own valence-band top with no correction for the cell's charge, so they aren't transition levels. The nearest atoms needn't all be bonded.", "host_band_edges_on_r²SCAN's_structure_with_the_mean_potentials_aligned": {"r²SCAN": {"valence_band_top_eV": 0.0, "conduction_band_bottom_eV": 1.86}, "HSE06": {"valence_band_top_eV": -0.34, "conduction_band_bottom_eV": 2.08}}, "host_static_permittivity_in_r²SCAN_principal_values": [9.5, 9.5, 9.5], "r²SCAN": {"moments_and_shares": "within VASP's atomic spheres", "nearest_atoms_of_the_replaced_atom_Å": {"Se": [2.45, 2.45, 2.46, 2.46]}, "by_charge": {"+1": {"no_atom_moved_in_this_functional": true, "nearest_atoms_Å": {"Se": [2.76, 2.76, 2.78, 2.78]}, "guest_off_its_site_Å": 0.13, "largest_move_of_a_host_atom_Å": 0.39, "the_cell's_moment_μB": 0, "highest_filled_orbital": {"eV": 0.06, "percent_on_the_guest": 13}, "lowest_empty_orbital": {"eV": 2.47, "percent_on_the_guest": 48}}, "0": {"nearest_atoms_Å": {"Se": [2.73, 2.76, 2.76, 3.16]}, "guest_off_its_site_Å": 0.81, "largest_move_of_a_host_atom_Å": 0.51, "percent_of_the_trapped_carrier_on_the_guest": 56}}}, "HSE06": {"moments_and_shares": "Hirshfeld's and Voronoi's, in our DFT code", "nearest_atoms_of_the_replaced_atom_Å": {"Se": [2.45, 2.45, 2.46, 2.46]}, "by_charge": {"+1": {"nearest_atoms_Å": {"Se": [2.75, 2.75, 2.77, 2.77]}, "guest_off_its_site_Å": 0.13, "largest_move_of_a_host_atom_Å": 0.38, "the_cell's_moment_μB": 0, "highest_filled_orbital": {"eV": 0.21, "percent_on_the_guest": 11}, "lowest_empty_orbital": {"eV": 3.03, "percent_on_the_guest": 38}}, "0": {"nearest_atoms_Å": {"Se": [2.74, 2.76, 2.76, 3.15]}, "guest_off_its_site_Å": 0.86, "largest_move_of_a_host_atom_Å": 0.52, "the_cell's_moment_μB": 1, "moment_on_the_guest_μB": 0.53, "highest_filled_orbital": {"eV": 1.68, "percent_on_the_guest": 44}, "lowest_empty_orbital": {"eV": 2.92, "percent_on_the_guest": 42}}}}, "DD-RSH-CAM": {"moments_and_shares": "Hirshfeld's and Voronoi's, in our DFT code", "nearest_atoms_of_the_replaced_atom_Å": {"Se": [2.45, 2.45, 2.46, 2.46]}, "by_charge": {"+2": {"nearest_atoms_Å": {"Se": [2.69, 2.7, 2.7, 2.7]}, "guest_off_its_site_Å": 0.03, "largest_move_of_a_host_atom_Å": 0.27, "the_cell's_moment_μB": 1, "moment_on_the_guest_μB": 0.05, "highest_filled_orbital": {"eV": 0.02, "percent_on_the_guest": 11}, "lowest_empty_orbital": {"eV": 1.24, "percent_on_the_guest": 12}}, "+1": {"nearest_atoms_Å": {"Se": [2.74, 2.75, 2.77, 2.77]}, "guest_off_its_site_Å": 0.14, "largest_move_of_a_host_atom_Å": 0.38, "the_cell's_moment_μB": 0, "highest_filled_orbital": {"eV": 0.34, "percent_on_the_guest": 11}, "lowest_empty_orbital": {"eV": 3.5, "percent_on_the_guest": 38}}, "0": {"nearest_atoms_Å": {"Se": [2.74, 2.76, 2.76, 3.12], "Zn": [3.42, 3.42]}, "guest_off_its_site_Å": 0.88, "largest_move_of_a_host_atom_Å": 0.52, "the_cell's_moment_μB": 1, "moment_on_the_guest_μB": 0.52, "highest_filled_orbital": {"eV": 1.85, "percent_on_the_guest": 44}, "lowest_empty_orbital": {"eV": 3.42, "percent_on_the_guest": 42}}, "-1": {"nearest_atoms_Å": {"Se": [2.76, 2.8, 2.81, 3.27], "Zn": [2.8]}, "guest_off_its_site_Å": 1.04, "largest_move_of_a_host_atom_Å": 1.0, "the_cell's_moment_μB": 0, "highest_filled_orbital": {"eV": 1.92, "percent_on_the_guest": 39}, "lowest_empty_orbital": {"eV": 3.76, "percent_on_the_guest": 36}}}}}, "structure": {"host": {"relaxed_in": "r²SCAN", "relaxed_by": "our DFT code", "cell": {"a": 5.667}, "sites": [["Zn", "4a", 0, 0, 0], ["Se", "4c", 0.25, 0.25, 0.25]], "starting_structure": "a measured one from the Crystallography Open Database"}, "defect_in_r²SCAN": {"supercell_vectors_Å": [[-8.5, 0.0, 8.5], [0.0, 8.5, 8.5], [-8.5, 8.5, 0.0]], "the_16_nearest_atoms_from_the_guest_by_charge_Å": {"+1": [["Se", 1.53, 1.71, 1.53], ["Se", -1.57, 1.65, -1.57], ["Se", 1.61, -1.49, -1.71], ["Se", -1.71, -1.49, 1.6], ["Zn", -0.04, -2.78, 2.85], ["Zn", 2.85, -2.78, -0.04], ["Zn", 2.83, 0.07, 2.83], ["Zn", -0.07, -2.79, -2.94], ["Zn", -2.95, -2.79, -0.07], ["Zn", -2.9, 0.05, -2.91], ["Zn", -0.11, 3.0, 2.85], ["Zn", 2.88, 0.17, -2.97], ["Zn", -2.97, 0.17, 2.88], ["Zn", 2.85, 3.0, -0.11], ["Zn", -2.92, 2.98, 0.02], ["Zn", 0.02, 2.98, -2.92]], "0": [["Se", 1.17, 2.17, 1.17], ["Se", 1.3, -1.11, -2.17], ["Se", -2.17, -1.11, 1.29], ["Se", -1.78, 1.92, -1.77], ["Zn", 2.5, -2.36, -0.44], ["Zn", -0.45, -2.36, 2.5], ["Zn", 2.47, 0.55, 2.47], ["Se", 0.98, -3.68, 0.99], ["Se", 3.83, -0.87, 0.99], ["Se", 0.98, -0.87, 3.83], ["Zn", -0.44, -2.34, -3.34], ["Zn", -3.35, -2.34, -0.44], ["Zn", 2.48, 0.62, -3.36], ["Zn", -3.37, 0.62, 2.48], ["Zn", -0.49, 3.43, 2.44], ["Zn", 2.44, 3.43, -0.48]]}}}, "notes": {"on all the methods": ["Charges from +3 to −2 were calculated, in a supercell of 54 atoms whose images lie 12.0 Å apart. There, at one mean-value k-point, away from Γ, VASP relaxed 74 defect structures with PBEsol, and then, with r²SCAN, the best at each charge that the defect held. A relaxation stops, often at its first step in the second functional, once it is predicted to gain under 4 meV more in the first or 8 meV in the second (16 after its first step), and that gain is counted. One that runs out of steps may have up to 50 meV left. The size correction (after Kumagai and Oba) uses a static permittivity of 9.5. Of the structures in PBEsol, 32 began from random distortions, at charges of +2, +1, 0 and −1. Where PBEsol left other forms near the best there, the lowest few were relaxed in r²SCAN too. Last, nine in PBEsol began from the best structure of a nearby charge. That stage found no clearly lower state that is counted.", "Only the nearest neighbours are listed, so longer bonds may be left out.", "Every value leaves out spin–orbit coupling, which in r²SCAN narrows the host's gap by 0.12 eV (7%).", "The host was relaxed with its symmetry kept. On a coarser k-mesh that both codes took, VASP's gap with the supercell's PAW files differs from our DFT code's in HSE06 by −0.020 eV (−0.8%), and in DD-RSH-CAM by −0.033 eV (−1.1%).", "DD-RSH-CAM's share of exact exchange comes from the electronic permittivity in r²SCAN, and wasn't made self-consistent. Fitted to the screening in the random-phase approximation on r²SCAN's bands, its inverse range is 1.23 Å⁻¹.", "The search can still miss a lower structure. In 91 settled defects of a random sample, twelve further random starting structures at each charge that they held lowered the least energy at some Fermi level by over 0.1 eV in 11, in r²SCAN's first supercell. The median of those falls was 0.4 eV (17% of the gap), and the largest 1.9 eV. Counting unstable charges too, 27 of 424 states fell by over 0.1 eV. This record's values include no such further random structures.", "To scale any error here, 0.1 eV is 4.1% of this crystal's gap in HSE06. The tests and other runs of ours that the methods' notes cite mostly used earlier builds of the programs."], "on r²SCAN": ["Aligned by the mean electrostatic potential, HSE06's valence-band top lies 0.34 eV below r²SCAN's, and its conduction-band bottom 0.22 eV above r²SCAN's, whose gap is 1.86 eV with the supercell's settings. Unless it is said below, a deep level stays put while those edges move, so its depth changes by that edge's shift.", "With r²SCAN, VASP also relaxed the states that are stable or nearly so in a larger supercell, of 128 atoms whose images lie 16.0 Å apart, and corrected them likewise. That changed their energies by −0.04 eV at +2, −0.06 eV at +1, −0.06 eV at 0 and −0.06 eV at 0 with the electron trapped. The results include those changes, while the structures are the first cell's. Any other charge takes the change of the nearest one that was repeated without a trapped carrier. Counting from the valence-band top, the first cell alone gave (+1/0) at 1.91 eV.", "At the level (+1/0) the electron is localised on a single Bi (one with 4 Se neighbours). Its energy is taken from the orbital that it fills, in the distorted cell with that orbital empty, since r²SCAN would spread it out, and moves with the conduction-band bottom from r²SCAN to HSE06. It isn't known whether the defect can turn negative, since no starting structure put a second electron into the first one's distortion.", "At a charge of +1, it has 4 Se at 2.77 Å, where Zn had 4 Se at 2.45 Å. At a charge of 0 the defect has the localised electron. 56% of its orbital is on one Bi, with 16% on one Se nearby. The Bi's 4 bonds to Se, of 2.77 Å, change by between −0.03 and +0.40 Å. The Bi moves 0.60 Å relative to those neighbours.", "At a charge of −1 it or the atoms near it can rearrange, but the best such structure that was found misses being stable by 0.32 eV where it comes nearest: it has 1 Zn at 2.76 Å and 4 Se at 2.78 to 3.32 Å, where Zn had 4 Se at 2.45 Å, and lies 1.0 Å off the site, and one Se atom has moved 1.0 Å away from the defect's site.", "At a charge of 0 the defect can capture a hole from the valence-band top, which frees 1.91 eV. The atoms then move, by 10.3 amu^½ Å in mass-weighted distance, and give 0.66 eV to phonons, so the emission peaks at 1.25 eV. That relaxation includes its change of +0.10 eV from the first supercell to the larger one in r²SCAN. Of the first supercell's 0.56 eV, 0.08 eV is the correction for the cell's size, mostly for the ions' polarisation beyond it. The motion and its forces are only those within the cell. By the forces that set off that motion, the phonons' mean energy is 14 meV, and so the Huang–Rhys factor is 48. That makes the band 0.23 eV wide at half its height in the cold, and 0.44 eV at 300 K. The two states' parabolas cross 0.58 eV up, which is the classical barrier to capture without light. Any error in HSE06's gap passes into these energies. Stiff modes rule the phonons' mean energy, so the Huang–Rhys factor is a lower bound. In our tests of an earlier version of this method in GaN, emission peaks were 0.15 to 0.9 eV too low, or 4 to 26% of its gap.", "Spin–orbit coupling is left out, and could move a level in the 6p shell of Bi by half an eV or more, though hardly one in its 6s shell.", "These numbers aren't settled, and are only for information. With the Fermi level at the valence-band top, the formation energy came out at 1.36 eV at a charge of +3.", "The supercell's shape and volume were held, and the strain around this Bi reaches its images, so the formation energies may be too high or too low.", "HSE06 often makes so wide a gap too narrow, by a few tenths of an eV or, in the widest, by over 2 eV, so levels may lie further from one edge or both than is given, and one just inside the true gap may be missed. The edges' error also passes into the formation energies of charged states, and of those with a shallow or localised carrier.", "The search was cut short on the side of more negative charges, so one that isn't counted may be stable near the conduction band.", "The chemical potentials rest on energies at 0 K in r²SCAN, by our DFT code, of the elements, the host and any competing phases, each relaxed within its symmetry and searched for lower magnetic states in small cells. Those phases were picked from lists of known and predicted crystals by earlier calculations and learned potentials' estimates, so one may have been missed. Unmeasured cells that seem to be only the host with a little of the guest weren't counted."], "on HSE06": ["Our DFT code then relaxed the perfect cell and eight of the defect's structures in HSE06, on the same lattice. The perfect cell's atoms hardly moved. The valence-band top is the perfect cell's highest level, moved by HSE06's step from its k-point to the true top, and the gap of 2.4 eV is HSE06's by our DFT code.", "At each structure's end our DFT code searched for a lower electronic state, with the net spin free. The atoms were held in that search, so it can miss a state that is lower only once they have moved. For the states that count it found none more than 0.03 eV lower.", "With r²SCAN, VASP also relaxed the states that are stable or nearly so in a larger supercell, of 128 atoms whose images lie 16.0 Å apart, and corrected them likewise. That changed their energies by −0.04 eV at +2, −0.06 eV at +1 and −0.06 eV at 0. HSE06 wasn't run in that cell, and its energies at those charges are given the same changes. Any other charge takes the change of the nearest one that was repeated without a trapped carrier. Where its own electron is spread and not trapped, that state takes the change of the one without it.", "As the Fermi level rises through the gap, the defect's charge goes from +1 to 0. (+1/0) lies 2.05 eV above the valence-band top and 0.37 eV below the conduction-band bottom. No negative state was found to be stable in the gap (but no starting structure put a second electron into the first one's distortion).", "Counting from the valence-band top, the study from r²SCAN's energies, in the same gap, has (+1/0) at 1.91 eV. That study's energy at a charge of 0 isn't plain r²SCAN's, whose self-interaction tends to spread a carrier. The trapped electron's energy is taken from its orbital, as calculated in the same structure without that carrier.", "At a charge of +1, it has 4 Se at 2.75 to 2.77 Å, where Zn had 4 Se at 2.45 Å. At a charge of 0, with one unpaired electron and 52% of the atoms' spin on one Bi, it has 4 Se at 2.74 to 3.15 Å, where Zn had 4 Se at 2.45 Å, and lies 0.9 Å off the site.", "At a charge of −1 it can rearrange, but the best such structure that was found misses being stable by 0.15 eV where it comes nearest: it has 4 Se at 2.77 to 3.28 Å and 1 Zn at 2.78 Å, where Zn had 4 Se at 2.45 Å, and lies 1.0 Å off the site, and one Se atom has moved 1.0 Å away from the defect's site.", "The defect's own relaxation in HSE06 gained 0.16 eV at +3, 0.00 eV at +2, 0.01 eV at +1, 0.01 eV at 0, 0.01 eV at −1 and 0.02 eV at −2. With self-interaction taken out, the study in r²SCAN traps an electron 0.51 eV from the conduction-band bottom, at a charge of 0. Methods can differ by half an eV or more on such a carrier, even on one structure.", "At a charge of 0 the defect can capture a hole from the valence-band top, which frees 2.05 eV. The atoms then move, by 11.1 amu^½ Å in mass-weighted distance, and give 0.67 eV to phonons, so the emission peaks at 1.38 eV. That relaxation includes its change of +0.10 eV from the first supercell to the larger one in r²SCAN. Of the first supercell's 0.57 eV, 0.09 eV is the correction for the cell's size, mostly for the ions' polarisation beyond it. The motion and its forces are only those within the cell. By the forces that set off that motion, the phonons' mean energy is 15 meV, and so the Huang–Rhys factor is 46. That makes the band 0.23 eV wide at half its height in the cold, and 0.45 eV at 300 K. The two states' parabolas cross 0.71 eV up, which is the classical barrier to capture without light. Any error in HSE06's gap passes into these energies. Stiff modes rule the phonons' mean energy, so the Huang–Rhys factor is a lower bound. This hybrid's light, as it's calculated here, wasn't checked against measurement.", "Spin–orbit coupling is left out, and could move a level in the 6p shell of Bi by half an eV or more, though hardly one in its 6s shell.", "HSE06 often makes so wide a gap too narrow, by a few tenths of an eV or, in the widest, by over 2 eV, so levels may lie further from one edge or both than is given, and one just inside the true gap may be missed.", "The search was cut short on the side of more negative charges, so one that isn't counted may be stable near the conduction band."], "on DD-RSH-CAM": ["Our DFT code then relaxed the perfect cell and eight of the defect's structures in DD-RSH-CAM, on the same lattice. The perfect cell's atoms hardly moved. The valence-band top is the perfect cell's highest level, moved by DD-RSH-CAM's step from its k-point to the true top, and the gap of 3.1 eV is DD-RSH-CAM's by our DFT code. DD-RSH-CAM's share of exact exchange falls from 100% at short range to 16% at long range, which is the inverse of the crystal's electronic permittivity, and is half way between at 0.4 Å.", "At each structure's end our DFT code searched for a lower electronic state, with the net spin free. The atoms were held in that search, so it can miss a state that is lower only once they have moved. For the states that count it found none more than 0.03 eV lower.", "With r²SCAN, VASP also relaxed the states that are stable or nearly so in a larger supercell, of 128 atoms whose images lie 16.0 Å apart, and corrected them likewise. That changed their energies by −0.04 eV at +2, −0.06 eV at +1 and −0.06 eV at 0. DD-RSH-CAM wasn't run in that cell, and its energies at those charges are given the same changes. Any other charge takes the change of the nearest one that was repeated without a trapped carrier. Where its own electron is spread and not trapped, that state takes the change of the one without it.", "As the Fermi level rises through the gap, the defect's charge goes from +2 to +1, then 0, then −1. (+2/+1) lies 0.30 eV above the valence-band top and 2.78 eV below the conduction-band bottom. (+1/0) lies 2.35 eV above the valence-band top and 0.73 eV below the conduction-band bottom. (0/−1) lies 2.90 eV above the valence-band top and 0.18 eV below the conduction-band bottom.", "Counting from the valence-band top, the study from r²SCAN's energies, in HSE06's gap of 2.4 eV, has (+1/0) at 1.91 eV. That puts (+1/0) 0.51 eV below HSE06's conduction-band bottom. That study's energy at a charge of 0 isn't plain r²SCAN's, whose self-interaction tends to spread a carrier. The trapped electron's energy is taken from its orbital, as calculated in the same structure without that carrier.", "At a charge of +2, with one unpaired electron and 76% of the atoms' spin on four Se, it has 4 Se at 2.70 Å, where Zn had 4 Se at 2.45 Å. At a charge of +1, it has 4 Se at 2.74 to 2.77 Å, where Zn had 4 Se at 2.45 Å. At a charge of 0, with one unpaired electron and 52% of the atoms' spin on one Bi, it has 4 Se at 2.74 to 3.12 Å, where Zn had 4 Se at 2.45 Å, and lies 0.9 Å off the site. At a charge of −1, it has 4 Se at 2.76 to 3.27 Å and 1 Zn at 2.80 Å, where Zn had 4 Se at 2.45 Å, and lies 1.0 Å off the site, and one Se atom has moved 1.0 Å away from the defect's site.", "The defect's own relaxation in DD-RSH-CAM gained 0.22 eV at +3, 0.01 eV at +2, 0.02 eV at +1, 0.02 eV at 0, 0.03 eV at −1 and 0.04 eV at −2. With self-interaction taken out, the study in r²SCAN traps an electron 0.51 eV from the conduction-band bottom, at a charge of 0. Methods can differ by half an eV or more on such a carrier, even on one structure.", "At a charge of 0 the defect can capture a hole from the valence-band top, which frees 2.35 eV. The atoms then move, by 11.4 amu^½ Å in mass-weighted distance, and give 0.64 eV to phonons, so the emission peaks at 1.71 eV. That relaxation includes its change of +0.10 eV from the first supercell to the larger one in r²SCAN. Of the first supercell's 0.54 eV, 0.09 eV is the correction for the cell's size, mostly for the ions' polarisation beyond it. The motion and its forces are only those within the cell. By the forces that set off that motion, the phonons' mean energy is 16 meV, and so the Huang–Rhys factor is 40. That makes the band 0.24 eV wide at half its height in the cold, and 0.44 eV at 300 K. The two states' parabolas cross 1.1 eV up, which is the classical barrier to capture without light. Any error in DD-RSH-CAM's gap passes into these energies. Stiff modes rule the phonons' mean energy, so the Huang–Rhys factor is a lower bound. This hybrid's light, as it's calculated here, wasn't checked against measurement.", "Spin–orbit coupling is left out, and could move a level in the 6p shell of Bi by half an eV or more, though hardly one in its 6s shell. That near the valence-band top, and at so high a charge, (+2/+1) may not lie in the gap at all, given the error of the correction for the cell's size. The search stops at a charge of −2, though the defect may have room for more electrons. So a level may be missing where the Fermi level is high. Runs beyond it were made, but some didn't settle or moved atoms too far out for this cell.", "No starting structure put a second electron into the first one's distortion, so a state with two may lie lower than any here, which would deepen its level or add one."]}, "run_times": ["HSE06 single point, with a search for lower states, in our DFT code, 2 runs (54 atoms): 145 to 165 s each on 8 vCPUs (AMD EPYC, Intel Xeon).", "HSE06 relaxation, with a search for lower states, in our DFT code, 9 runs (54 atoms): 67 to 1,955 s each on 8 vCPUs (AMD EPYC, Intel Xeon).", "HSE06 band edges of the host in our DFT code (2 atoms): 4 s on 16 vCPUs (AMD EPYC).", "DD-RSH-CAM single point, with a search for lower states, in our DFT code, 2 runs (54 atoms): 142 to 207 s each on 8 vCPUs (AMD EPYC, Intel Xeon).", "DD-RSH-CAM relaxation, with a search for lower states, in our DFT code, 9 runs (54 atoms): 143 to 1,980 s each on 8 vCPUs (AMD EPYC, Intel Xeon).", "DD-RSH-CAM band edges of the host in our DFT code (2 atoms): 8 s on 16 vCPUs (AMD EPYC).", "HSE06 single point of a reference in our DFT code, 2 runs (2 atoms): 15 to 16 s each on 8 vCPUs (AMD EPYC).", "r²SCAN single point, with a search for lower states, in our DFT code, 3 runs (54 atoms): 35 to 92 s each on 8 vCPUs (AMD EPYC, Intel Xeon).", "r²SCAN single point of a reference in our DFT code, 2 runs (2 atoms): 4 to 16 s each on 8 vCPUs (AMD EPYC, Intel Xeon)."]}